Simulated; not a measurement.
{"formula": "K2Te2O5", "space_group": "P2_1/c", "property": "lattice thermal conductivity", "of": {"temperature_K": 300}, "method": {"name": "the phonons' Boltzmann equation with three-phonon, four-phonon and isotope scattering, and wave-like tunnelling between branches, on forces from r²SCAN", "program": "The DFT code, phono3py 4.13 and FourPhonon 1.3, with our own scripts for the force constants", "known_error": "In our test of r²SCAN near 300 K on 44 crystals that are bonded in three dimensions, it lay typically 13% above single crystals' measured values and 50% above polycrystals', and one in ten was off by a factor of 2."}, "notes": ["The crystal is taken as perfectly ordered, and any mixing of its elements on one kind of site, as in a solid solution, would usually lower the conductivity, and greatly if their masses differ widely.", "The conductivity is a mean over directions, for the perfect lattice as it is at 0 K, whether or not that survives to this temperature.", "The force constants were fitted to the forces in 70 randomly displaced supercells, with Born charges found by perturbation theory with r²SCAN.", "The strongest bonds set the cubic forces' share, which says little of a loosely held atom.", "The carriers' medians are weighted by the heat that each mode carries, and that of the free path needn't be the product of the other two. These medians follow whichever modes still carry the heat, so more scattering can raise them.", "Branches are counted from the lowest at each wavevector.", "The phonons' mesh has 135 wavevectors, and a listed mode's share of the heat is that of all its equivalent wavevectors together. The modes nearest Γ also stand for the longer waves that the mesh misses, so their shares, and those of the lowest frequencies, depend on the mesh.", "Tunnelling between branches is in the conductivity, and is left out of the shares of the heat and of the medians.", "An element's sites are numbered in the order in which the structure lists them.", "Wavevectors q are in the reciprocal axes of the conventional cell.", "The values leave out spin–orbit coupling.", "The remaining notes are on the crystal's structure and ground state.", "The gap in r²SCAN is typically 20 to 30% too narrow, by our tests."], "values": {"conductivity_W_per_m_K": 1.1, "conductivity_by_axis_W_per_m_K": {"a": 1.0, "b": 0.94, "c": 1.4}, "principal_conductivities_W_per_m_K": [0.94, 1.0, 1.5], "isotopically_pure_conductivity_W_per_m_K": 1.1, "conductivity_in_100_nm_grains_W_per_m_K": 1.0, "conductivity_by_axis_within_one_100_nm_grain_W_per_m_K": {"a": 0.91, "b": 0.83, "c": 1.3}, "frequency_below_which_heat_is_carried_in_100_nm_grains_cm-1": {"50%": 38, "90%": 157}, "percent_of_heat_by_the_lowest_three_branches_in_100_nm_grains": 50, "lattice_thermal_diffusivity_mm2_per_s": 0.6, "isochoric_heat_capacity_MJ_per_m3_K": 1.91, "heat_carriers": {"median_free_path_nm": 13, "median_speed_km_per_s": 1.8, "median_lifetime_ps": 6.4, "percent_of_heat_capacity_that_carries_half_the_heat": 0.83}, "frequency_below_which_heat_is_carried_cm-1": {"50%": 35, "90%": 137}, "percent_of_heat_by_frequency_cm-1": {"0 to 50": 70, "50 to 100": 14, "100 to 150": 7, "150 to 200": 2, "200 to 250": 1, "250 to 300": 1, "over 300": 5}, "percent_of_heat_by_branch": {"1": 19, "2": 22, "3": 14, "4": 6, "5": 9, "6": 2, "7 to 108": 27}, "modes_that_carry_the_most_heat": [{"branch": 3, "at": "q = (1/5, 0, 0)", "equivalent_wavevectors": 2, "frequency_cm-1": 32, "speed_km_per_s": 3.3, "lifetime_ps": 13, "percent_of_heat": 3.6}, {"branch": 3, "at": "q = (0, 0, 1/9)", "equivalent_wavevectors": 2, "frequency_cm-1": 24, "speed_km_per_s": 3.4, "lifetime_ps": 14, "percent_of_heat": 3.1}, {"branch": 2, "at": "q = (0, 1/3, 0)", "equivalent_wavevectors": 2, "frequency_cm-1": 17, "speed_km_per_s": 2.2, "lifetime_ps": 24, "percent_of_heat": 2.7}, {"branch": 2, "at": "q = (0, 0, 1/9)", "equivalent_wavevectors": 2, "frequency_cm-1": 16, "speed_km_per_s": 2.3, "lifetime_ps": 29, "percent_of_heat": 2.7}, {"branch": 5, "at": "q = (0, 1/3, 1/9)", "equivalent_wavevectors": 4, "frequency_cm-1": 36, "speed_km_per_s": 3.0, "lifetime_ps": 7.9, "percent_of_heat": 2.5}, {"branch": 2, "at": "q = (1/5, 1/3, 0)", "equivalent_wavevectors": 4, "frequency_cm-1": 24, "speed_km_per_s": 2.1, "lifetime_ps": 14, "percent_of_heat": 2.5}, {"branch": 1, "at": "q = (0, 0, 1/9)", "equivalent_wavevectors": 2, "frequency_cm-1": 13, "speed_km_per_s": 2.0, "lifetime_ps": 33, "percent_of_heat": 2.4}, {"branch": 1, "at": "q = (1/5, 1/3, 0)", "equivalent_wavevectors": 4, "frequency_cm-1": 23, "speed_km_per_s": 2.2, "lifetime_ps": 12, "percent_of_heat": 2.2}], "heat_capacity_weighted_anharmonic_linewidth_percent_of_frequency": 4.0, "cubic_forces_at_classical_thermal_displacements_percent_of_harmonic": 18, "four_phonon_percent_of_heat_carrying_phonons_scattering": 10, "tunnelling_percent_of_conductivity": 30}, "structure": {"cell": {"a": 7.749, "b": 15.253, "c": 5.489, "beta": 94.09}, "sites": [["K", "4e", 0.1188, 0.1814, 0.2363], ["K", "4e", 0.3726, 0.0675, 0.7667], ["Te", "4e", 0.1204, 0.5627, 0.7515], ["Te", "4e", 0.4165, 0.6835, 0.1956], ["O", "4e", 0.0519, 0.146, 0.7264], ["O", "4e", 0.1439, 0.5614, 0.4169], ["O", "4e", 0.3173, 0.6358, 0.8382], ["O", "4e", 0.4335, 0.0904, 0.267], ["O", "4e", 0.4445, 0.2448, 1.0019]], "relaxed_in": "r²SCAN", "starting_structure": "a calculated one from the Materials Project"}, "ground_state": {"method": "r²SCAN", "program": "dft", "energy_above_hull_meV_per_atom": 0, "magnetic_order": "none"}, "notes_on_the_results": {"notes": ["The direction of the lowest principal value lies along b.", "The conductivity would be 9% higher without four-phonon scattering, and unchanged in the relaxation-time approximation.", "Our own correction for the longest sound waves, which phono3py's mesh samples poorly, gives 12% of the conductivity.", "The grains' walls are taken to scatter every phonon. The conductivity in grains includes 0.34 W/(m K) of tunnelling, which was calculated again with the walls' scattering added to the modes' widths. The values by axis within one grain include tunnelling.", "Tunnelling isn't calculated again for the mean values without four-phonon scattering and with one isotope of each element, but is held at 0.34 W/(m K).", "By the fitted force constants, the lowest optical mode at Γ is 33 cm⁻¹, moving the atoms mostly along a, with 48% of its kinetic energy on Te (32% on Te1 and 16% on Te2), 29% on K (16% on K1 and 13% on K2) and 23% on O; and the lowest mode of the waves that double the cell, at q = (0, 1/2, 0), is 19 cm⁻¹, moving the atoms mostly along a, with 60% of its kinetic energy on Te (31% on Te1 and 29% on Te2), 20% on K (11% on K1) and 20% on O. Under 40 cm⁻¹ the fit can be off by tens of cm⁻¹, and can hide a weak instability. A mode can be low because its atoms are heavy, so these shares needn't show which atom is held most loosely.", "A separate calculation of its harmonic spectrum, by frozen waves, found no imaginary mode at its own wavevectors."]}, "run_times": {"this_property": ["Drawing of randomly displaced supercells: 3 s on 4 vCPUs (AMD EPYC).", "r²SCAN single point, 74 runs: from 10 s (108 atoms, 2 k-points) to 60 s (108 atoms, 2×2×2 k-mesh) on 16 vCPUs, summing to 29 min.", "r²SCAN DFPT permittivity and Born charges with their ground state (36 atoms, 18 k-points, further k-points of its own for the field's response): 41 s on 16 vCPUs (Intel Xeon).", "phono3py and FourPhonon, phonon Boltzmann transport with three-phonon scattering and randomly sampled four-phonon processes, after a fit of force constants to given forces (36 atoms, 135 three-phonon q-points): 12 min on 16 vCPUs (Intel Xeon).", "Together these used 11 vCPU-hours."]}}